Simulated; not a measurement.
{"formula": "Ba2Ac2S5", "space_group": "Cmce", "property": "effective masses", "method": {"name": "r²SCAN+rVV10 without spin–orbit coupling or phonons, as the bare bands' conductivity masses, averaged over each edge's carriers at 300 K", "program": "The DFT code and BoltzTraP2 26.3.1", "known_error": "In our tests against HSE06 with spin–orbit coupling, r²SCAN's mean masses were 8% off for the electrons of 12 semiconductors and 13% off for the holes of nine, which were mostly too light."}, "notes": ["A carrier's mass is the harmonic mean over directions.", "The distance to the next band is the least at one k-point, among the states within 0.1 eV of the edge.", "Spin–orbit coupling on its heavy atoms can change the masses markedly.", "Coordinates of k are in the reciprocal axes of the conventional cell.", "The remaining notes are on the crystal's structure and ground state.", "The gap in r²SCAN+rVV10 is typically 20 to 30% too narrow, by our tests."], "values": {"electron_mass_mₑ": 0.87, "electron_masses_by_direction_mₑ": {"along c": 0.56, "along b": 0.73, "along a": 3.7}, "electron_density_of_states_mass_mₑ": 1.1, "effective_density_of_conduction_states_at_300_K_per_cm3": 3.1e+19, "conduction_bottom_at": "zone-boundary point k = (1, 0, 0)", "distance_to_the_next_conduction_band_eV": 0.61, "hole_mass_mₑ": 1.2, "hole_masses_by_direction_mₑ": {"along b": 0.8, "along c": 0.85, "along a": 8.8}, "hole_density_of_states_mass_mₑ": 2.2, "effective_density_of_valence_states_at_300_K_per_cm3": 8.3e+19, "valence_top_at": "Γ", "distance_to_the_next_valence_band_eV": 0.0}, "structure": {"cell": {"a": 15.29, "b": 8.193, "c": 8.217}, "sites": [["Ba", "8d", 0.2013, 0, 0], ["Ac", "8f", 0, 0.1595, 0.34], ["S", "4a", 0, 0, 0], ["S", "16g", 0.1287, 0.1534, 0.6509]], "relaxed_in": "r²SCAN+rVV10", "starting_structure": "a calculated one from the Alexandria database"}, "ground_state": {"method": "r²SCAN+rVV10", "program": "dft", "energy_above_hull_meV_per_atom": 10, "magnetic_order": "none"}, "run_times": {"this_property": ["r²SCAN+rVV10 single point with band energies, 6 runs (18 atoms, 3×3×3 k-mesh): from 11 s (bands at 27 k-points) to 50 s (bands at 218 k-points) on 16 vCPUs (AMD EPYC), summing to 3.7 min.", "BoltzTraP2, band interpolation and Boltzmann transport (18 atoms, 5 bands, 637 irreducible k-points): 11 s on 4 vCPUs (AMD EPYC).", "Together these used 60 vCPU-minutes."]}}